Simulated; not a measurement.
{"material": "amorphous SiO₂/largely crystalline HfO₂ with an oxide layer of 50% Ca and 50% Sm", "family": "dipole layers between amorphous silica and largely crystalline hafnia", "design": {"dopant": "Sm", "codopant": "Ca", "share": 50}, "added_cations_1e14_per_cm2": {"Ca": 3.63, "Sm": 3.63}, "method": "Learned potentials made this structure. NEP89 quenched the two films, and PET-MAD relaxed them, and then, with every mass set to 25 u, melted the middle of the stack at 5000 K, held it at 3200 K for 4.5 ps, cooled it to 1400 K in 9 ps and then to 100 K, and relaxed it. r²SCAN in our DFT code at 500 eV (PAW, Γ point, dipole correction) then relaxed it for up to 12 steps, towards 0.12 eV/Å. Atoms tagged 0 stayed where the potentials put them, and those tagged 2 moved as one body. The undoped stacks' and crystalline oxides' values were calculated beforehand in our DFT code, with the same PAW files. A threshold shift is the vacuum step of a blank, which is the same stack with a layer of HfO₂, less this stack's. The learned potential is poor for open 4f shells, so it melted Y in place of Sm, and only the DFT relaxation tells the two apart. There Sm is trivalent, with its 4f electrons held in the core, so their levels are left out of the gap.", "check_against_measurements": "This method missed its check: for six elements, differences between mean shifts were 0.32 V off, where 0.25 was allowed and predicting no change gives 0.44. That supports a large change's direction, and not its size. The other quantities are unchecked. No measured shift was compared for Ca. No measured shift was compared for Sm.", "limits": "There is no silicon channel, gate metal or fixed charge, and the layer was put at the interface by hand. The potentials have no explicit long-range electrostatics. PET-MAD's energies favour large dipoles more than r²SCAN's do, so it probably exaggerates differences between layers. The slab's free faces can set its gap. The melt's height is fixed by an assumed volume for each oxide, which the added thickness mostly repeats.", "note": "This is one small glass. Its step scatters from glass to glass by 0.6 to 1.2 V, depending on the layer, so only the mean of many is a prediction. A state's shares are as our DFT code divides it among the atoms, and another division would give other shares.", "caution": "Some of these results are doubtful; see the notes after them.", "zero_of_the_shifts": "The blank only adds HfO₂ to HfO₂, which should shift nothing, yet its vacuum step lies 0.26 ± 0.05 V from that of the stack with no layer, for an unknown cause. So the zero of these shifts is unsure by about that much, and those from the blank were mostly more negative than the measured ones.", "threshold_shift_of_all_cells_V": {"mean": -0.645, "standard_error": 0.078, "cells": 128, "mean_from_the_stack_with_no_layer": -0.38}, "r2SCAN": {"vacuum_step_hafnia_less_silica_eV": -0.896, "slab_gap_eV": 4.166, "highest_filled_state_shares": {"O": 0.94, "Si": 0.03, "Hf": 0.0, "Sm": 0.0, "Ca": 0.03}, "lowest_empty_state_shares": {"O": 0.64, "Si": 0.22, "Hf": 0.02, "Sm": 0.05, "Ca": 0.07}, "threshold_shift_V": -1.107, "largest_force_left_eV_per_angstrom": 1.025, "dopants": {"Ca": {"effective_coordination_number": 4.04, "oxygen_bond_angstrom": 2.281, "share_of_its_oxygens_on_Si": 0.69, "share_of_its_oxygens_on_Hf": 0.31}, "Sm": {"effective_coordination_number": 5.49, "oxygen_bond_angstrom": 2.338, "share_of_its_oxygens_on_Si": 0.44, "share_of_its_oxygens_on_Hf": 0.56}}, "Si_O_Si_bridges": 43, "oxygens_on_one_Si": 11, "O_O_bonds": 0}, "structure_from_the_learned_potentials": {"cell_angstrom": [10.5, 10.5, 30.0], "elements": "O O Si O Si Si Si O O O O Si O O O O O O O Si O Si O Si O Si Si O O Si O Si O O O O O Si O O Si O Si Si O O Si O O O O Si Si O O O Si O Si O O O O O O O O Si O Si Si O Hf O O Hf O Hf O O Hf O Hf O O O O O Hf Hf O O Hf O O O O Hf O O Hf O O O O O O O Hf Hf O O O O Hf O Hf O Hf Hf O O Hf Hf Hf O O Hf O O Hf O Hf O O O O Hf O Hf O O O O Sm Sm O O Ca O Ca O O O Sm Ca O O Ca O O Sm", "tags": "011100011011011010010101011011011011110001000101111110110001100010011101221111111222212112211211212112111122122121222221122211212222211122112121111111111111111111", "positions_angstrom": [[1.367, 3.552, 9.458], [2.6, 6.925, 12.421], [5.084, 4.551, 10.643], [1.355, 3.042, 12.056], [2.68, 0.043, 7.663], [1.785, 3.06, 7.962], [7.221, 2.867, 6.347], [4.426, 10.48, 12.998], [8.856, 9.504, 11.275], [1.906, 1.447, 7.895], [6.665, 9.294, 12.131], [4.13, 6.469, 12.716], [5.672, 4.278, 9.05], [0.995, 8.292, 16.833], [4.956, 7.722, 13.415], [3.459, 10.0, 9.009], [3.63, 3.83, 10.739], [0.466, 3.497, 7.037], [2.461, 7.602, 8.988], [0.459, 3.655, 13.308], [6.526, 1.433, 5.946], [1.708, 8.626, 15.455], [8.234, 2.994, 7.699], [7.316, 10.29, 10.967], [9.153, 5.465, 6.969], [8.228, 4.412, 16.012], [7.709, 10.441, 14.928], [6.089, 9.77, 7.18], [8.071, 1.345, 11.401], [5.523, 9.245, 13.236], [8.081, 5.749, 9.287], [10.318, 8.915, 11.206], [9.327, 3.331, 12.798], [5.876, 3.805, 6.56], [10.096, 1.16, 13.403], [0.66, 5.254, 13.118], [4.774, 6.058, 11.244], [2.321, 2.884, 10.797], [10.291, 7.312, 8.282], [7.688, 7.738, 7.757], [4.943, 3.433, 7.87], [9.042, 9.59, 14.427], [8.811, 6.591, 8.09], [9.366, 3.856, 6.817], [3.839, 0.305, 6.515], [3.856, 9.048, 11.081], [5.399, 0.698, 6.912], [3.028, 1.357, 10.975], [0.065, 7.348, 11.705], [9.608, 4.727, 15.244], [4.141, 5.249, 13.789], [1.06, 6.778, 12.868], [8.727, 1.8, 12.826], [5.242, 8.067, 8.97], [6.223, 3.892, 11.54], [1.145, 3.133, 14.694], [3.756, 8.474, 9.541], [8.5, 3.417, 5.427], [6.584, 8.789, 8.347], [5.682, 0.615, 10.8], [0.988, 7.464, 14.416], [1.533, 9.385, 7.366], [3.312, 3.668, 7.66], [7.314, 9.8, 9.396], [6.324, 9.521, 14.678], [0.505, 9.265, 9.759], [5.182, 1.82, 8.102], [10.461, 10.156, 13.789], [7.576, 1.335, 13.953], [4.204, 0.203, 11.304], [1.046, 8.33, 8.545], [0.651, 9.584, 12.454], [8.35, 9.643, 23.038], [4.852, 0.579, 24.566], [6.582, 6.55, 18.93], [1.198, 0.078, 18.86], [3.092, 9.598, 18.954], [4.797, 5.488, 19.024], [8.329, 9.387, 20.898], [4.882, 9.366, 20.893], [10.095, 2.68, 20.393], [10.097, 5.511, 22.757], [1.345, 4.392, 23.042], [3.1, 0.255, 22.754], [3.098, 5.502, 22.748], [10.179, 4.01, 18.892], [10.1, 0.26, 22.746], [6.47, 3.986, 18.772], [1.405, 5.394, 19.189], [6.599, 6.978, 24.139], [1.347, 0.577, 24.567], [4.635, 5.815, 16.994], [4.977, 0.019, 19.062], [1.345, 3.019, 24.517], [10.129, 6.544, 18.773], [1.351, 5.009, 17.033], [4.844, 3.021, 24.521], [8.29, 5.426, 19.138], [3.097, 2.977, 22.56], [6.62, 9.271, 18.888], [6.578, 2.78, 20.405], [8.346, 5.831, 24.573], [3.286, 8.782, 15.505], [1.294, 9.384, 20.845], [1.308, 6.848, 20.687], [1.35, 4.12, 20.892], [10.098, 8.234, 22.56], [6.598, 8.232, 22.556], [6.564, 7.938, 20.461], [10.099, 6.981, 24.145], [4.848, 5.829, 24.562], [4.789, 6.88, 20.603], [10.1, 2.984, 22.559], [1.499, 1.608, 20.221], [3.099, 6.976, 24.135], [3.098, 8.228, 22.552], [10.1, 1.727, 24.14], [6.6, 0.26, 22.749], [6.599, 1.725, 24.144], [3.102, 2.877, 20.491], [9.932, 1.358, 18.761], [8.35, 0.577, 24.566], [1.348, 9.642, 23.038], [3.099, 1.726, 24.145], [10.126, 7.985, 20.424], [4.878, 4.126, 20.892], [8.348, 8.273, 24.512], [3.044, 8.069, 20.415], [4.848, 8.27, 24.51], [8.35, 3.019, 24.514], [4.848, 4.388, 23.042], [6.599, 5.507, 22.75], [8.349, 4.394, 23.044], [3.012, 6.659, 18.903], [8.355, 1.576, 20.718], [8.385, 6.849, 20.619], [1.351, 8.271, 24.511], [4.85, 9.642, 23.038], [4.658, 1.628, 20.265], [8.338, 0.116, 19.258], [1.351, 5.83, 24.568], [9.998, 9.352, 18.902], [6.594, 2.98, 22.563], [6.838, 4.1, 15.301], [10.313, 6.488, 16.467], [0.21, 2.903, 16.826], [8.505, 3.031, 16.857], [3.13, 4.05, 18.876], [3.22, 0.783, 15.661], [4.415, 2.768, 15.564], [7.938, 3.767, 10.042], [8.245, 5.701, 17.058], [1.651, 1.214, 17.285], [6.703, 1.352, 18.885], [3.319, 4.591, 15.811], [5.134, 7.958, 16.337], [4.851, 0.466, 17.16], [1.144, 10.09, 14.89], [5.625, 3.411, 13.654], [7.71, 0.396, 16.441], [8.298, 4.103, 20.791], [6.338, 2.237, 16.846]]}, "structure_after_r2SCAN": {"cell_angstrom": [10.5, 10.5, 30.0], "elements": "O O Si O Si Si Si O O O O Si O O O O O O O Si O Si O Si O Si Si O O Si O Si O O O O O Si O O Si O Si Si O O Si O O O O Si Si O O O Si O Si O O O O O O O O Si O Si Si O Hf O O Hf O Hf O O Hf O Hf O O O O O Hf Hf O O Hf O O O O Hf O O Hf O O O O O O O Hf Hf O O O O Hf O Hf O Hf Hf O O Hf Hf Hf O O Hf O O Hf O Hf O O O O Hf O Hf O O O O Sm Sm O O Ca O Ca O O O Sm Ca O O Ca O O Sm", "tags": "011100011011011010010101011011011011110001000101111110110001100010011101221111111222212112211211212112111122122121222221122211212222211122112121111111111111111111", "positions_angstrom": [[1.367, 3.552, 9.458], [2.364, 7.183, 12.128], [5.02, 4.726, 10.55], [1.328, 2.95, 12.006], [2.68, 0.043, 7.663], [1.785, 3.06, 7.962], [7.221, 2.867, 6.347], [4.391, 10.537, 12.955], [8.806, 9.647, 11.256], [1.906, 1.447, 7.895], [6.623, 9.352, 12.122], [3.887, 6.693, 12.437], [5.672, 4.278, 9.05], [0.672, 8.34, 16.649], [4.837, 7.78, 13.223], [3.459, 10.0, 9.009], [3.641, 3.842, 10.798], [0.466, 3.497, 7.037], [2.461, 7.602, 8.988], [0.302, 3.68, 13.059], [6.526, 1.433, 5.946], [1.656, 8.456, 15.401], [8.234, 2.994, 7.699], [7.231, 10.344, 10.942], [9.153, 5.465, 6.969], [7.542, 4.786, 15.414], [7.606, 10.426, 14.975], [6.089, 9.77, 7.18], [7.935, 1.403, 11.365], [5.466, 9.282, 13.221], [8.081, 5.749, 9.287], [10.199, 8.928, 11.144], [9.235, 3.272, 12.602], [5.876, 3.805, 6.56], [10.021, 1.079, 13.335], [0.641, 5.242, 12.834], [4.531, 6.251, 10.955], [2.324, 2.888, 10.753], [10.291, 7.312, 8.282], [7.688, 7.738, 7.757], [4.943, 3.433, 7.87], [9.008, 9.546, 14.549], [8.811, 6.591, 8.09], [9.366, 3.856, 6.817], [3.839, 0.305, 6.515], [3.845, 9.07, 11.063], [5.399, 0.698, 6.912], [3.021, 1.374, 10.932], [-0.218, 7.334, 11.59], [8.847, 5.283, 14.65], [3.718, 5.435, 13.41], [0.888, 6.825, 12.673], [8.634, 1.736, 12.793], [5.242, 8.067, 8.97], [6.161, 4.223, 11.53], [0.722, 3.274, 14.555], [3.756, 8.474, 9.541], [8.5, 3.417, 5.427], [6.584, 8.789, 8.347], [5.634, 0.637, 10.728], [0.863, 7.344, 14.275], [1.533, 9.385, 7.366], [3.312, 3.668, 7.66], [7.314, 9.8, 9.396], [6.278, 9.461, 14.657], [0.505, 9.265, 9.759], [5.182, 1.82, 8.102], [10.392, 10.075, 13.765], [7.56, 1.25, 13.948], [4.179, 0.214, 11.269], [1.046, 8.33, 8.545], [0.553, 9.484, 12.422], [7.551, 9.852, 22.589], [4.053, 0.788, 24.116], [5.737, 6.761, 18.482], [0.449, 0.249, 18.492], [2.333, 9.826, 18.542], [3.974, 5.602, 18.774], [7.528, 9.588, 20.382], [4.131, 9.591, 20.425], [9.291, 2.892, 20.002], [9.299, 5.72, 22.307], [0.547, 4.601, 22.593], [2.301, 0.464, 22.304], [2.3, 5.711, 22.298], [9.316, 4.258, 18.528], [9.301, 0.469, 22.296], [5.788, 4.165, 18.434], [0.607, 5.625, 18.776], [5.801, 7.187, 23.689], [0.549, 0.786, 24.117], [4.1, 5.535, 16.737], [4.217, 0.219, 18.492], [0.547, 3.228, 24.067], [9.282, 6.771, 18.368], [0.482, 5.304, 16.686], [4.046, 3.23, 24.071], [7.499, 5.624, 18.728], [2.299, 3.186, 22.111], [5.792, 9.407, 18.317], [5.834, 2.888, 20.013], [7.548, 6.04, 24.123], [3.223, 8.208, 15.518], [0.503, 9.599, 20.41], [0.524, 7.098, 20.215], [0.543, 4.328, 20.466], [9.3, 8.443, 22.11], [5.8, 8.441, 22.106], [5.76, 8.188, 20.003], [9.301, 7.19, 23.695], [4.05, 6.038, 24.112], [4.018, 7.085, 20.263], [9.301, 3.193, 22.109], [0.698, 1.798, 19.842], [2.301, 7.185, 23.686], [2.3, 8.437, 22.102], [9.302, 1.936, 23.691], [5.802, 0.468, 22.299], [5.801, 1.934, 23.694], [2.297, 3.011, 20.069], [9.205, 1.591, 18.36], [7.552, 0.786, 24.117], [0.55, 9.851, 22.588], [2.301, 1.934, 23.695], [9.304, 8.197, 19.977], [4.077, 4.291, 20.461], [7.55, 8.482, 24.062], [2.296, 8.283, 19.972], [4.05, 8.479, 24.06], [7.552, 3.228, 24.065], [4.05, 4.596, 22.592], [5.801, 5.716, 22.301], [7.551, 4.603, 22.594], [2.3, 6.809, 18.508], [7.588, 1.769, 20.266], [7.554, 7.038, 20.185], [0.553, 8.48, 24.061], [4.052, 9.85, 22.588], [3.873, 1.813, 19.761], [7.598, 0.314, 18.661], [0.552, 6.039, 24.118], [9.273, 9.519, 18.41], [5.795, 3.189, 22.114], [6.143, 4.416, 14.745], [9.522, 6.964, 16.037], [-0.506, 3.109, 16.582], [7.81, 3.396, 16.262], [2.264, 4.214, 18.494], [2.487, 1.292, 15.302], [3.648, 3.142, 15.068], [7.922, 3.838, 10.199], [7.339, 6.022, 16.551], [0.941, 1.367, 16.925], [5.949, 1.53, 18.458], [2.488, 5.0, 15.318], [5.294, 7.362, 16.245], [4.111, 0.992, 16.697], [1.202, 9.94, 14.724], [4.902, 3.522, 13.247], [7.552, 0.367, 16.484], [7.506, 4.308, 20.396], [5.482, 2.852, 16.523]]}, "notes_on_the_results": {"known_limit": "Where our DFT code holds a lanthanide's 4f shell in the core, it uses pslibrary's PAW files with an added f projector. That projector was set by agreement with VASP, so a repeat in VASP isn't wholly independent. "}, "run_times": ["melt and quench of 2 cells with the learned potential PET-MAD, 64 runs (162 atoms): 2,143 to 5,808 s each on 4 vCPUs (AMD EPYC, Intel Xeon).", "r²SCAN relaxation in our DFT code, 128 runs (162 atoms): 126 to 911 s each on 16 vCPUs (AMD EPYC, Intel Xeon).", "HSE06 single point in our DFT code, 4 runs (162 atoms): 661 to 1,191 s each on 16 vCPUs (AMD EPYC, Intel Xeon)."]}